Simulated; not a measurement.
{"formula": "Ni3Pt2Ga2", "space_group": "C2/m", "property": "magnetic moments under pressure", "method": {"name": "r²SCAN, from cells of slightly less and more volume with the shape and atoms relaxed, at 0 K", "program": "dft", "known_error": "In our tests of r²SCAN on three strongly magnetic metals, the net moment's fall with pressure was within 12% of the measured one in two of them, but three times too small in YFe₂, and in 29 crystals whose d ln m/d ln V was 1 or more, another meta-GGA found no magnetic order in half, and typically differed by a factor of two in the rest."}, "notes": ["The values leave out spin–orbit coupling.", "The remaining notes are on the crystal's structure and ground state.", "r²SCAN can give a metal moments that are too large, or that the real one lacks, and can choose the wrong order."], "caution": "The crystal's structure or ground state is in some doubt; see the notes after the results.", "structure": {"cell": {"a": 8.563, "b": 3.491, "c": 6.101, "beta": 93.65}, "sites": [["Ni", "2a", 0, 0, 0], ["Ni", "4i", 0.2978, 0, 0.8822], ["Pt", "4i", 0.4123, 0, 0.2895], ["Ga", "4i", 0.1319, 0, 0.3882]], "relaxed_in": "r²SCAN", "starting_structure": "a calculated one from the Alexandria database"}, "values": {"log_moment_slope_with_log_volume": 3.85, "hydrostatic_bulk_modulus_GPa": 190}, "ground_state": {"method": "r²SCAN", "program": "dft", "energy_above_hull_meV_per_atom": 114, "magnetic_order": "ferromagnetic", "kind_of_order_is_decided_in_this_method": false}, "notes_on_the_results": {"notes": ["With 2% less and more volume (steps of 0.02 in ln V), and the shape and atoms relaxed, in the same magnetic order, the pressure changes by +4.00 and −3.60 GPa, which is a bulk modulus of 190 GPa. Each 1% of volume changes a by 0.21%, b by 0.39% and c by 0.39%, and the angles too.", "The integral of the spin density's size, which is 0.22 μB per atom, changes by −7.61% when squeezed and by +7.78% when stretched, so d ln m/d ln V is 3.85. The net moment changes by −0.092 and +0.094 μB per formula unit.", "The remaining notes are on the crystal's structure and ground state.", "The magnetic order is undecided, since the lowest states are too close to rank with confidence."]}, "run_times": {"this_property": ["r²SCAN relaxation in a fixed cell, 7 runs (7 atoms, 960 k-points, spin-polarised): from 18 s (2 steps) to 60 s (4 steps) on 16 vCPUs, summing to 4.6 min."]}}